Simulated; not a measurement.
{"formula": "Na2Np2O7", "space_group": "C2/m", "property": "relaxed structure and formation energy", "method": {"name": "r²SCAN+U (U = 1 eV on Np)", "program": "dft", "known_error": "On 18 oxides and halides of Np and Pu in our tests, each left out of the fit of its elements' energies, it missed measured formation enthalpies by 0.04 eV per atom on average, but, partly against estimated enthalpies, it put some halides 0.05 to 0.27 too low."}, "notes": ["A learned potential took the relaxation's first steps, and DFT finished it. No distortion of lower symmetry was looked for, except any that an order of spins or orbitals brings, so the crystal may be unstable against one.", "The values with spin–orbit coupling rest on a further run, with no atom moved and the spins started along c. All the others leave it out.", "The hull is built from a list of measured and predicted phases of these elements, in the same method. Most of those were relaxed by a learned potential and then loosely by DFT, which in a few left the potential's cell as it was.", "The energies of the metals with a U, and of O₂, F₂ and Cl₂, each have a shift that is fitted to measured formation enthalpies.", "A label such as Na1 counts that element's sites, in the structure's order.", "The formation energy is relative to bcc Na, Np's fitted energy and O₂'s fitted energy.", "The moments on neptunium are the spins alone, without the orbital moment, which opposes the spin and is usually as large or larger. The real moments on neptunium, and their order, may be quite different, or they may vanish.", "Neptunium has no stable isotope, so this crystal is radioactive.", "The formation energy isn't corrected for spin–orbit coupling.", "In our tests on NpO₂ and PuO₂, the gap in r²SCAN+U was 0.9 to 1.4 eV too narrow (against the measured gaps in McCleskey et al., J. Appl. Phys. 113, 013515, 2013).", "With spin–orbit coupling a gap in r²SCAN+U is usually too narrow, so it needn't be nearer the real one than the gap without.", "r²SCAN+U can choose the wrong magnetic order, or give one to a crystal that really has none."], "caution": "Some of these results are doubtful; see the notes after them.", "values": {"formation_energy_eV_per_atom": -2.768, "energy_above_hull_meV_per_atom": 0, "band_gap_eV": 1.59, "gap_is_direct": false, "least_direct_gap_eV": 1.68, "density_g_per_cm3": 6.71, "volume_Å3_per_atom": 14.23, "magnetic_order": "ferrimagnetic", "kind_of_order_is_decided_in_this_method": true, "net_moment_μB_per_formula_unit": 0.0, "band_gap_with_spin_orbit_eV": 1.2, "dimensions_of_bonding": 3, "is_polar": false, "nearest_neighbours_Å": {"Np–O": 1.81, "Na–O": 2.32}, "neighbours": {"Na1": "6 O (4 at 2.32 and 2 at 2.87 Å)", "Na2": "8 O (2 at 2.36, 2 at 2.50 and 4 at 2.78 Å) [distorted NaO₈ cube]", "Na3": "8 O (6 at 2.44 to 2.56 and 2 at 2.88 Å)", "Np1": "6 O (2 at 1.85, 2 at 2.16 and 2 at 2.19 Å, the nearest two 180° apart) [NpO₆ octahedron, uneven bonds, angles 77 to 103°]", "Np2": "7 O (2 at 1.81 to 1.83 and 5 at 2.18 to 2.54 Å, the nearest two 180° apart)", "O1": "1 Np at 1.81 Å and 3 Na (2 at 2.44 and 1 at 2.87 Å)", "O2": "3 Np (2 at 2.16 and 1 at 2.40 Å) and 1 Na at 2.50 Å", "O3 and O4": "1 Np at 1.83 to 1.85 Å and 3 Na at 2.32 to 2.78 Å", "O5": "3 Np (1 at 2.18, 1 at 2.19 and 1 at 2.54 Å, the nearest two 143° apart) and 1 Na at 2.88 Å"}, "shortest_distances_of_other_pairs_Å": {"Na–Np": 3.48, "Np–Np": 3.75, "Na–Na": 3.86}, "lowest_mixture_of_other_formulas": [{"formula": "Na2NpO4", "space_group": "Pbam", "share_of_atoms": 0.636, "formation_energy_eV_per_atom": -2.627, "structure_is_by_analogy": true}, {"formula": "NpO3", "space_group": "I4/mcm", "share_of_atoms": 0.364, "formation_energy_eV_per_atom": -2.846, "structure_is_by_analogy": true}], "energy_above_that_mixture_meV_per_atom": -62}, "measured": ["Measured on Na2Np2O7 (phase not stated): formation enthalpy -2.7268 eV/atom (298.15 K).", "Measured on Na2Np2O7 (phase not stated): formation enthalpy -2894 kJ/mol (298.15 K)."], "structure": {"cell": {"a": 12.628, "b": 7.764, "c": 6.874, "beta": 111.75}, "sites": [["Na", "2a", 0, 0, 0], ["Na", "2b", 0, 0.5, 0], ["Na", "4h", 0, 0.2483, 0.5], ["Np", "4e", 0.25, 0.25, 0], ["Np", "4i", 0.2588, 0, 0.5398], ["O", "4i", 0.1048, 0, 0.4483], ["O", "4i", 0.2891, 0, 0.9053], ["O", "4i", 0.4144, 0, 0.6318], ["O", "8j", 0.0949, 0.2106, 0.8891], ["O", "8j", 0.2433, 0.2971, 0.6809]], "relaxed_in": "r²SCAN+U (U = 1 eV on Np)", "before_relaxation": {"source": "a guess, made by putting other elements into another crystal's structure, and relaxing or resizing it with learned potentials", "space_group": "C2/m", "cell": {"a": 12.851, "b": 7.75, "c": 6.812, "beta": 111.06}, "sites": [["Na", "2a", 0, 0, 0], ["Na", "2b", 0, 0.5, 0], ["Na", "4h", 0, 0.2427, 0.5], ["Np", "4e", 0.25, 0.25, 0], ["Np", "4i", 0.2585, 0, 0.5376], ["O", "4i", 0.1057, 0, 0.441], ["O", "4i", 0.2882, 0, 0.9052], ["O", "4i", 0.4123, 0, 0.6305], ["O", "8j", 0.0973, 0.2091, 0.8927], ["O", "8j", 0.2423, 0.2951, 0.68]]}}, "notes_on_the_results": {"notes": ["Through its 6 O, Na1 shares edges with 6 Na, and corners with 6 Np. Through their 8 O, Na2 and Na3 each share edges with 6 Na and 6 Np. Through its 6 O, Np1 shares edges with 4 Na and 2 Np, and corners with 2 Na and 4 Np (Np–O–Np 128 to 143°). Through its 7 O, Np2 shares edges with 5 Na and 4 Np, and corners with 1 Na and 2 Np.", "Another structure of this formula, one built by analogy in space group P2_1/m, lies 4 meV per atom above the crystal, which counts as a tie, and has nearly the same volume.", "The relaxed crystal is itself among the listed phases, one built by analogy with a form of Na₂U₂O₇.", "Its opposed Np moments are equal, as in an antiferromagnet, and it counts as ferrimagnetic only because no symmetry relates their sites.", "Occupations of the f shells' natural orbitals, out of 1 for each spin, with U = 1 eV on Np: Np1, majority 1.00, 0.56, 0.27, 0.26, 0.17, 0.13, 0.08 and minority 0.50, 0.22, 0.21, 0.15, 0.11, 0.08, 0.00; Np2, majority 1.00, 0.59, 0.26, 0.25, 0.17, 0.11, 0.07 and minority 0.54, 0.22, 0.21, 0.14, 0.09, 0.07, 0.01. These 5f orbitals are found without spin–orbit coupling, which would mix them, so the real states are combinations of them.", "The electrons with a U may settle in several states, and this is the lowest that a search found in this cell.", "The band gap runs from the top of the valence bands at Γ in the spin of the positive moments to the bottom of the conduction bands at the zone-boundary point k = (0, 0, 0.5) in the other. The least direct gap within one spin lies at the zone-boundary point k = (0, 0, 0.5). Here k is in the reciprocal axes of the conventional cell."]}, "run_times": {"relaxation_and_ground_state": ["The learned potential PET-OMat, first guess at the structure, which DFT may not use (22 atoms): 9 s on 4 vCPUs (AMD EPYC).", "r²SCAN+U single point, 10 runs (22 atoms): from 46 s (30 k-points, light settings) to 1.8 min (30 k-points, spin-polarised, light settings) on 4 vCPUs (Intel Xeon), summing to 13 min.", "r²SCAN+U single point, 16 runs (spin-polarised): from 23 s (22 atoms, 30 k-points, light settings) to 3.7 min (44 atoms, 72 k-points) on 16 vCPUs (Intel Xeon), summing to 19 min.", "r²SCAN+U search for the lowest filling of the orbitals, 2 runs (22 atoms, 8 k-points, spin-polarised, light settings): 49 to 69 s each on 4 vCPUs (Intel Xeon).", "r²SCAN+U relaxation (22 atoms, 30 k-points, spin-polarised, 8 steps): 2.8 min on 16 vCPUs (Intel Xeon).", "r²SCAN+U single point with band energies, 4 runs (22 atoms, spin-polarised): from 41 s (24 k-points, bands at 16 k-points) to 2.0 min (144 k-points, bands at 30 k-points) on 16 vCPUs (Intel Xeon), summing to 5.6 min.", "r²SCAN+U+SOC single point with band energies, 2 runs (22 atoms, 24 k-points): 4.0 min (bands at 16 k-points) and 20 min (with a search for the band edges over many further k-points) on 16 vCPUs (Intel Xeon).", "Together these used 15 vCPU-hours."]}}